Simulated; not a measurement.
{"formula": "La4PtAg3", "space_group": "P4/mmm", "property": "orbital make-up of the electronic states", "method": {"name": "r²SCAN, with Löwdin's projections of the states", "program": "our DFT code", "known_error": "In our tests on 61 crystals, our DFT code and VASP agreed within 0.05 eV on a centre and 1 point on a share nine times in ten, but another choice of orbitals often changes a share by 10 to 60% of itself, and typically moves a centre by 0.1 eV, or by 0.3 for an early metal's d and 0.7 for a metal's p."}, "notes": ["Our DFT code projects the states on free atoms' orbitals, made orthogonal by Löwdin's method, and our own script averages over energy, so counts and shares are approximate.", "A shell's centre is the mean energy of the middle 80% of its filled states, over all its element's atoms, and its marks are the means around their 10% and 90% points. Its count includes its share of the bonds, so a formally empty shell has one too.", "Energies are from the Fermi level, and states are counted down to −12 eV, or −17 for La 5d. A shell may have gaps between its marks, so its centre is a mean and needn't be a level. Weight in a distant band can pull a mark far out, and the centre too.", "Densities of states are of both spins, and are converged to about 5%, except beside narrow peaks and in dips. Those at the Fermi level are averaged over about 0.1 eV, so beside a steep edge they take in its tail.", "The rest of the states lies in shells that aren't named, such as most elements' outer s, or in no orbital, as between the atoms. Most metals' empty p shells aren't projected on, so their neighbours' counts and shares take in part of that weight.", "The d shell of La is wide enough to take in part of the neighbours' states, so its weight in the filled states and at the Fermi level can be too high.", "The f shell of La is empty in the free atom, so its count is mixed in from other states, and its weight in the filled states and at the Fermi level depends much on the projection.", "These states are calculated without spin–orbit coupling, which would split Pt 5d."], "structure": {"cell": {"a": 3.752, "c": 15.271}, "sites": [["La", "2g", 0, 0, 0.1123], ["La", "2g", 0, 0, 0.3717], ["Pt", "1c", 0.5, 0.5, 0], ["Ag", "1d", 0.5, 0.5, 0.5], ["Ag", "2h", 0.5, 0.5, 0.2473]], "relaxed_in": "r²SCAN", "starting_structure": "a calculated one from the Alexandria database"}, "values": {"filled_shells": {"La 5d": {"electrons_per_atom": 2.2, "centre_eV": -2.01, "lower_mark_eV": -4.9, "upper_mark_eV": -0.2}, "La 4f": {"electrons_per_atom": 0.2, "centre_eV": -1.82, "lower_mark_eV": -4.8, "upper_mark_eV": -0.1}, "Pt 5d": {"electrons_per_atom": 8.9, "centre_eV": -3.33, "lower_mark_eV": -4.0, "upper_mark_eV": -2.4}, "Ag 4d": {"electrons_per_atom": 9.7, "centre_eV": -5.09, "lower_mark_eV": -5.3, "upper_mark_eV": -4.7}}, "states_at_the_fermi_level_per_eV_per_atom": 0.86, "mean_states_per_eV_per_atom_in_ranges_from_the_fermi_level": {"−1.5 to 0 eV": 0.56, "−0.3 to 0 eV": 0.86, "0 to 0.3 eV": 1.01, "0 to 1.5 eV": 1.26}, "shares_at_the_fermi_level_percent": {"La 5d": 65, "La 4f": 7, "Pt 5d": 4, "Ag 4d": 3, "the rest": 21}, "states_at_the_fermi_level_per_eV_per_atom_of_its_element": {"La 5d": 1.13, "La 4f": 0.13, "Pt 5d": 0.25, "Ag 4d": 0.073}}, "ground_state": {"method": "r²SCAN", "program": "our DFT code", "energy_above_hull_meV_per_atom": 44, "magnetic_order": "none"}, "notes_on_the_results": {"notes": ["Within 1.5 eV of the Fermi level the density of states, per eV and atom and averaged over about 0.1 eV, is highest (2.58) at the upper end of that range. Within 1.5 eV of the Fermi level it is lowest (0.15) at the lower end of that range."]}, "run_times": {"this_property": ["Our DFT code, r²SCAN single point with density of states (8 atoms, 300 k-points, 1,620-point k-mesh for the density of states): 17 s on 16 vCPUs (AMD EPYC)."]}}